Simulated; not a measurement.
{"formula": "Cu5AuZn2", "space_group": "Pbam", "property": "relaxed structure and formation energy", "method": {"name": "r²SCAN", "program": "dft", "known_error": "On alloys and other crystals with few anions or none in our tests, it missed measured formation enthalpies by 0.05 eV per atom and volumes by 1.5% on average. Its competing phases and elements may have used any of our builds. Put on one zero, their energies agreed within 0.13 meV per atom in nine of ten, but about one magnetic run in fifty ended in another state."}, "notes": ["A learned potential took the relaxation's first steps, and DFT finished it. No distortion of lower symmetry was looked for, except any that an order of spins or orbitals brings, so the crystal may be unstable against one.", "The values with spin–orbit coupling rest on a further run, with no atom moved. All the others leave it out.", "The hull is built from a list of measured and predicted phases of these elements, in the same method. Most of those were relaxed by a learned potential and then loosely by DFT, which in a few left the potential's cell as it was.", "In our tests the cohesive energies of 22 transition metals missed by 0.4 eV per atom on average, and a compound carries its elements' errors in proportion.", "The states at the Fermi level are averaged over about 0.1 eV.", "A label such as Cu1 counts that element's sites, in the structure's order.", "The formation energy is relative to fcc Cu, fcc Au and hcp Zn.", "Our list of phases has no other structure of this formula, so none was compared."], "structure": {"cell": {"a": 5.244, "b": 10.5, "c": 3.704}, "sites": [["Cu", "2a", 0, 0, 0], ["Cu", "4g", 0.0021, 0.2451, 0], ["Cu", "4h", 0.2433, 0.1306, 0.5], ["Au", "2c", 0, 0.5, 0], ["Zn", "4h", 0.2417, 0.8707, 0.5]], "relaxed_in": "r²SCAN", "before_relaxation": {"source": "a calculated one from the Alexandria database", "space_group": "Pbam", "cell": {"a": 5.308, "b": 10.657, "c": 3.762}, "sites": [["Cu", "2a", 0, 0, 0], ["Cu", "4g", 0.0031, 0.2449, 0], ["Cu", "4h", 0.2446, 0.1309, 0.5], ["Au", "2c", 0, 0.5, 0], ["Zn", "4h", 0.2415, 0.8707, 0.5]]}}, "values": {"formation_energy_eV_per_atom": -0.094, "energy_above_hull_meV_per_atom": 5, "cohesive_energy_eV_per_atom": 3.32, "band_gap_eV": 0.0, "states_at_fermi_level_per_eV_per_atom": 0.27, "unenhanced_sommerfeld_coefficient_mJ_per_K2_per_mol_of_atoms": 0.63, "density_g_per_cm3": 10.51, "volume_Å3_per_atom": 12.75, "magnetic_order": "none", "formation_energy_with_spin_orbit_eV_per_atom": -0.1, "band_gap_with_spin_orbit_eV": 0.0, "states_at_fermi_level_with_spin_orbit_per_eV_per_atom": 0.26, "dimensions_of_bonding": 3, "is_polar": false, "nearest_neighbours_Å": {"Cu–Zn": 2.52, "Cu–Cu": 2.54, "Cu–Au": 2.62}, "neighbours": {"Cu1": "6 Cu (2 at 2.57 and 4 at 2.63 Å), 2 Au at 2.62 Å and 4 Zn at 2.62 Å [cuboctahedron]", "Cu2": "7 Cu at 2.54 to 2.64 Å, 4 Zn (2 at 2.56 and 2 at 2.64 Å) and 1 Au at 2.68 Å [cuboctahedron]", "Cu3": "4 Zn at 2.52 to 2.73 Å, 6 Cu (2 at 2.54, 2 at 2.63 and 2 at 2.64 Å) and 2 Au at 2.67 Å [cuboctahedron]", "Au": "8 Cu (2 at 2.62, 4 at 2.67 and 2 at 2.68 Å) and 4 Zn at 2.67 Å [cuboctahedron]", "Zn": "10 Cu at 2.52 to 2.73 Å and 2 Au at 2.67 Å [cuboctahedron]"}, "shortest_distances_of_other_pairs_Å": {"Zn–Zn": 3.65, "Au–Au": 3.7}, "lowest_mixture_of_other_formulas": [{"formula": "Cu3Zn", "space_group": "Pm-3m", "share_of_atoms": 0.5, "formation_energy_eV_per_atom": -0.076, "structure_is_by_analogy": true}, {"formula": "Cu2AuZn", "space_group": "P4/mmm", "share_of_atoms": 0.5, "formation_energy_eV_per_atom": -0.124, "structure_is_from": "Alexandria"}], "energy_above_that_mixture_meV_per_atom": 5}, "notes_on_the_results": {"notes": ["The relaxed crystal is itself among the listed phases, one from Alexandria.", "No lower state came from starting with parallel spins."]}, "run_times": {"relaxation_and_ground_state": ["The learned potential PET-MAD, first guess at the structure, which DFT may not use (16 atoms): 15 s on 4 vCPUs (AMD EPYC).", "r²SCAN single point, 2 runs (16 atoms): 32 s (48 k-points, spin-polarised) and 37 s (180 k-points, light settings) on 4 vCPUs (Intel Xeon).", "r²SCAN single point, 3 runs (16 atoms): from 19 s (180 k-points, spin-polarised, light settings) to 26 s (420 k-points) on 16 vCPUs (Intel Xeon), summing to 66 s.", "r²SCAN relaxation, 2 runs (16 atoms, 6 steps): 23 s (180 k-points) and 40 s (420 k-points) on 16 vCPUs (Intel Xeon).", "r²SCAN single point with band energies (16 atoms, 216 k-points, bands at 203 k-points): 20 s on 16 vCPUs (Intel Xeon).", "r²SCAN single point with density of states (16 atoms, 96 k-points, 768-point k-mesh for the density of states): 12 s on 16 vCPUs (AMD EPYC).", "r²SCAN+SOC single point with density of states (16 atoms, 96 k-points, 768-point k-mesh for the density of states): 59 s on 16 vCPUs (AMD EPYC).", "Together these used 64 vCPU-minutes."]}}